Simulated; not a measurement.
{"formula": "K2CoCl4F2", "space_group": "C2/m", "property": "orbital make-up of the electronic states", "method": {"name": "r²SCAN+U (U = 2.3 eV on Co), with Löwdin's projections of the states", "program": "our DFT code", "known_error": "In our tests on eleven compounds of Cr to Ni, VASP's U, which acts on other orbitals than our DFT code's, gave the d states 1 to 9 points more of the valence edge, in one made the lowest empty state another band's, and moved the d states' centre up by up to 0.4 eV and the anion's p down by up to 0.6 in the five where those were compared, while another choice of orbitals often changes a share by 10 to 60% of itself."}, "notes": ["Our DFT code projects the states on free atoms' orbitals, made orthogonal by Löwdin's method, and our own script averages over energy, so counts and shares are approximate.", "A shell's centre is the mean energy of the middle 80% of its filled states, over all its element's atoms, and its marks are the means around their 10% and 90% points. Its count includes its share of the bonds, so a formally empty shell has one too.", "What a shell has below the lowest energy that is counted, as in the 2s bands of N, O and F, is left out, so its count can be short.", "Energies are from the valence-band top, and states are counted down to −12 eV, or −17 for K 3p. A shell may have gaps between its marks, so its centre is a mean and needn't be a level. Weight in a distant band can pull a mark far out, and the centre too.", "The U lowers the filled states of the shell that it acts on and raises the empty ones, so these figures depend on its size.", "The shares of the highest filled and the lowest empty state are means over any states that are degenerate with them. Those within 0.3 eV can differ, since a flatter band nearby can outweigh that state.", "The rest of the states lies in shells that aren't named, such as most elements' outer s, or in no orbital, as between the atoms. Most metals' empty p shells aren't projected on, so their neighbours' counts and shares take in part of that weight.", "The remaining notes are on the crystal's structure and ground state.", "In our tests on five chlorides and bromides, the gap in r²SCAN with a U was up to 1.5 eV too narrow. We have tested no fluoride, whose gap may be several eV too narrow.", "r²SCAN+U can choose the wrong magnetic order, or give one to a crystal that really has none."], "caution": "The crystal's structure or ground state is in some doubt; see the notes after the results.", "structure": {"cell": {"a": 11.107, "b": 6.725, "c": 6.709, "beta": 126.46}, "sites": [["K", "4i", 0.249, 0, 0.7935], ["Co", "2a", 0, 0, 0], ["Cl", "8j", 0.0289, 0.238, 0.2619], ["F", "4i", 0.1965, 0, 0.1431]], "relaxed_in": "r²SCAN+U (U = 2.3 eV on Co)", "starting_structure": "a calculated one from the Alexandria database"}, "values": {"filled_shells": {"K 3p": {"electrons_per_atom": 6.0, "centre_eV": -11.34, "lower_mark_eV": -11.4, "upper_mark_eV": -11.3}, "Co 3d": {"electrons_per_atom": 7.0, "centre_eV": -3.82, "lower_mark_eV": -5.7, "upper_mark_eV": -1.3}, "Cl 3p": {"electrons_per_atom": 5.5, "centre_eV": -1.62, "lower_mark_eV": -3.8, "upper_mark_eV": -0.6}, "F 2p": {"electrons_per_atom": 5.6, "centre_eV": -3.18, "lower_mark_eV": -5.2, "upper_mark_eV": -1.3}}, "shares_within_0.3_eV_of_the_valence_band_top_percent": {"Cl 3p": 99}, "shares_within_0.3_eV_of_the_conduction_band_bottom_percent": {"Cl 3p": 67, "Co 3d": 31, "the rest": 2}, "shares_of_the_highest_filled_state_percent": {"Cl 3p": 100}, "shares_of_the_lowest_empty_state_percent": {"Cl 3p": 62, "Co 3d": 35, "F 2p": 1, "the rest": 2}}, "ground_state": {"method": "r²SCAN+U", "program": "our DFT code", "energy_above_hull_meV_per_atom": 123, "magnetic_order": "antiferromagnetic"}, "notes_on_the_results": {"notes": ["The highest energy at which K 3p holds most of the states is −11.26 eV, and the next band begins 5.25 eV above that.", "The remaining notes are on the crystal's structure and ground state.", "The electrons with a U may settle in several states, and this is the lowest that a search found in this cell."]}, "run_times": {"this_property": ["Our DFT code, r²SCAN+U single point with density of states (18 atoms, 75 k-points, 486-point k-mesh for the density of states, spin-polarised): 43 s on 16 vCPUs (AMD EPYC)."]}}